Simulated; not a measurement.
{"formula": "FeRh2Pt9", "space_group": "P4/mmm", "property": "magnetic ground state among collinear orders", "method": {"name": "r²SCAN", "program": "dft", "known_error": "On metals of V to Ni other than oxides and halides in our tests, it told rightly whether a magnet has a net moment or is an antiferromagnet in 82 of 96, made strong magnets' net moments 14% too large on average, and gave moments to 13 of 22 that have no magnetic order. Its competing phases and elements may have used any of our builds. Put on one zero, their energies agreed within 0.13 meV per atom in nine of ten, but about one magnetic run in fifty ended in another state."}, "notes": ["The moments are spins alone, and a site's is that within a sphere whose radius is about 0.4 of its atom's shortest bond.", "A label such as Pt1 counts that element's sites, in the structure's order.", "The values with spin–orbit coupling rest on a further run, with no atom moved and the spins started along c. All the others leave it out.", "r²SCAN puts the magnetic metals Cr, Fe and Co too low in energy beside many of their compounds, so one that has been made can seem unstable, most of all where that element is among its competing phases.", "Plain r²SCAN's moments in the antiferromagnetic metals that we tested were about right where the measured ones are large, but 1 to 2 μB too high where those are about 2 μB or less. Plain r²SCAN also gives moments, small or large, to many metals that have no magnetic order."], "caution": "Some of these results are doubtful; see the notes after them.", "values": {"magnetic_order": "antiferromagnetic", "kind_of_order_is_decided_in_this_method": false, "net_moment_μB_per_formula_unit": 0.0, "site_moments_μB": {"Fe": [3.57, -3.57], "Rh": [0.24, -0.24], "Pt1": [0.3, -0.3], "Pt3": [0.11, -0.11], "Pt4": [0.24, -0.24]}, "with_spin_orbit": {"sizes_of_spin_moments_μB": {"Fe": 3.55, "Rh": 0.1, "Pt": {"from": 0.0, "to": 0.29}}}, "without_it_on_the_same_k_points": {"sizes_of_spin_moments_μB": {"Fe": 3.57, "Rh": 0.28, "Pt": {"from": 0.0, "to": 0.3}}}, "list_of_orders": [{"order": "parallel spins", "energy_meV_per_magnetic_atom": 0}, {"order": "the ground state's order (spins opposed in none of the Fe–Fe pairs at 3.90 Å and all at 11.72 Å)", "energy_meV_per_magnetic_atom": 0.3}, {"order": "spins opposed in half of the Fe–Fe pairs at 3.90 Å and none at 11.72 Å", "energy_meV_per_magnetic_atom": 15.2}, {"order": "spins opposed in 1/4 of the Fe–Fe pairs at 3.90 Å and none at 11.72 Å", "energy_meV_per_magnetic_atom": 22}, {"order": "spins opposed in all of the Fe–Fe pairs at 3.90 Å and none at 11.72 Å", "energy_meV_per_magnetic_atom": 53}]}, "structure": {"cell": {"a": 3.899, "c": 11.712}, "sites": [["Fe", "1a", 0, 0, 0], ["Rh", "2g", 0, 0, 0.3376], ["Pt", "1c", 0.5, 0.5, 0], ["Pt", "2e", 0, 0.5, 0.5], ["Pt", "2h", 0.5, 0.5, 0.3291], ["Pt", "4i", 0, 0.5, 0.1623]], "relaxed_in": "r²SCAN", "starting_structure": "a calculated one from the Alexandria database"}, "ground_state": {"method": "r²SCAN", "program": "dft", "energy_above_hull_meV_per_atom": 20}, "notes_on_the_results": {"notes": ["By their coarse meshes of k-points, the list's energies can be several meV off.", "The magnetic order is undecided, since the lowest states are too close to rank with confidence. One of them has a net moment of 6.9 μB per formula unit, and the values are for another. Spins are parallel out to 11.70 Å, and opposed in all of the Fe–Fe pairs at 11.71 Å and in none at 12.33 Å. The spins form alternating (001) layers, 11.7 Å apart.", "This is the lowest state found from nine collinear starts. The list's distances and energies, per Fe, are from rougher runs with fewer k-points, on the structure relaxed from parallel spins. With the two compared states relaxed and with the full k-points, this state lies 1.4 meV per Fe below parallel spins. The list leaves out further states, from +32 up."]}}